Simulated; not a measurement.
{"formula": "SrCaPd4Ge2", "space_group": "P-6m2", "property": "relaxed structure and formation energy", "method": {"name": "r²SCAN", "program": "dft", "known_error": "On alloys and other crystals with few anions or none in our tests, it missed measured formation enthalpies by 0.05 eV per atom and volumes by 1.5% on average. Its competing phases and elements may have used any of our builds. Put on one zero, their energies agreed within 0.13 meV per atom in nine of ten, but about one magnetic run in fifty ended in another state."}, "notes": ["A learned potential took the relaxation's first steps, and DFT finished it. No distortion of lower symmetry was looked for, except any that an order of spins or orbitals brings, so the crystal may be unstable against one.", "The hull is built from a list of measured and predicted phases of these elements, in the same method. Most of those were relaxed by a learned potential and then loosely by DFT, which in a few left the potential's cell as it was.", "In our tests the cohesive energies of 22 transition metals missed by 0.4 eV per atom on average, and a compound carries its elements' errors in proportion.", "The states at the Fermi level are averaged over about 0.1 eV.", "A label such as Pd1 counts that element's sites, in the structure's order.", "Our list of phases has no other structure of this formula, so none was compared."], "values": {"formation_energy_eV_per_atom": -0.697, "energy_above_hull_meV_per_atom": 66, "cohesive_energy_eV_per_atom": 4.2, "band_gap_eV": 0.0, "states_at_fermi_level_per_eV_per_atom": 0.48, "unenhanced_sommerfeld_coefficient_mJ_per_K2_per_mol_of_atoms": 1.14, "density_g_per_cm3": 7.02, "volume_Å3_per_atom": 20.67, "magnetic_order": "none", "dimensions_of_bonding": 3, "is_polar": false, "nearest_neighbours_Å": {"Pd–Ge": 2.57, "Ca–Pd": 2.95, "Sr–Pd": 3.17}, "neighbours": {"Sr": "8 Pd (2 at 3.17 and 6 at 3.27 Å) and 6 Ge at 3.63 Å", "Ca": "8 Pd (2 at 2.95 and 6 at 3.13 Å) and 6 Ge at 3.48 Å", "Pd1": "3 Ge at 2.57 Å, 3 Pd at 2.74 Å, 3 Ca at 3.13 Å and 1 Sr at 3.17 Å", "Pd2": "3 Ge at 2.57 Å, 3 Pd at 2.74 Å, 1 Ca at 2.95 Å and 3 Sr at 3.27 Å", "Ge": "6 Pd at 2.57 Å, 3 Ca at 3.48 Å and 3 Sr at 3.63 Å [distorted icosahedron]"}, "lowest_mixture_of_other_formulas": [{"formula": "CaPd2Ge", "space_group": "Pnma", "share_of_atoms": 0.5, "formation_energy_eV_per_atom": -0.793, "structure_is_from": "Alexandria"}, {"formula": "SrPd3Ge", "space_group": "I4_1md", "share_of_atoms": 0.312, "formation_energy_eV_per_atom": -0.696, "structure_is_by_analogy": true}, {"formula": "SrPdGe", "space_group": "P2_1/c", "share_of_atoms": 0.188, "formation_energy_eV_per_atom": -0.797, "structure_is_from": "Alexandria"}], "energy_above_that_mixture_meV_per_atom": 66}, "structure": {"cell": {"a": 4.355, "c": 10.067}, "sites": [["Sr", "1a", 0, 0, 0], ["Ca", "1d", "1/3", "2/3", 0.5], ["Pd", "2g", 0, 0, 0.3145], ["Pd", "2h", "1/3", "2/3", 0.2071], ["Ge", "2i", "2/3", "1/3", 0.2606]], "relaxed_in": "r²SCAN", "before_relaxation": {"source": "a calculated one from the Open Quantum Materials Database", "space_group": "P-6m2", "cell": {"a": 4.391, "c": 10.12}, "sites": [["Sr", "1a", 0, 0, 0], ["Ca", "1d", "1/3", "2/3", 0.5], ["Pd", "2g", 0, 0, 0.3173], ["Pd", "2h", "1/3", "2/3", 0.2017], ["Ge", "2i", "2/3", "1/3", 0.2586]]}}, "notes_on_the_results": {"notes": ["The formation energy is relative to fcc Sr (ferromagnetic in r²SCAN, unlike the real metal; the moments lower that metal by about 8 meV per Sr atom), fcc Ca, fcc Pd (ferromagnetic in r²SCAN, unlike the real metal; the moments lower that metal by about 10 meV per Pd atom) and diamond Ge.", "No lower state came from starting with parallel or opposed spins."]}, "run_times": {"relaxation_and_ground_state": ["The learned potential PET-MAD, first guess at the structure, which DFT may not use (8 atoms): 12 s on 4 vCPUs (AMD EPYC).", "r²SCAN single point, 11 runs: from 10 s (8 atoms, 256 k-points, light settings) to 23 s (16 atoms, 128 k-points, spin-polarised, light settings) on 4 vCPUs (AMD EPYC), summing to 3.0 min.", "r²SCAN relaxation (8 atoms, 324 k-points, 6 steps): 26 s on 4 vCPUs (AMD EPYC).", "r²SCAN relaxation (8 atoms, 720 k-points, 4 steps): 13 s on 16 vCPUs (AMD EPYC).", "r²SCAN single point with band energies (8 atoms, 324 k-points, bands at 128 k-points): 30 s on 4 vCPUs (AMD EPYC).", "Together these used 20 vCPU-minutes."]}}